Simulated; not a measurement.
{"formula": "SrSb2", "space_group": "Pnma", "property": "plasma frequency and Fermi velocity", "method": {"name": "r²SCAN+rVV10", "program": "The DFT code and BoltzTraP2 26.3.1", "known_error": "In our tests on 28 metals, its plasma frequencies missed the measured ones by 13% in the median and were mostly too high, most of all in the magnets Fe and FeSn, at 1.7 and 2.6 times the measured."}, "notes": ["BoltzTraP2 interpolated the bands from 1674 irreducible k-points. The sums over the Fermi surface are at 300 K, without spin–orbit coupling. The plasma frequency is Drude's, unscreened. All electrons are taken to have one mean free path λ, which isn't calculated. Correlations that make electrons heavier are left out."], "caution": "Some of these results are doubtful; see the notes after them.", "structure": {"cell": {"a": 7.688, "b": 4.262, "c": 11.706}, "sites": [["Sr", "4c", 0.1815, 0.25, 0.1196], ["Sb", "4c", 0.1291, 0.25, 0.4167], ["Sb", "4c", 0.1584, 0.25, 0.8224]], "relaxed_in": "r²SCAN+rVV10", "starting_structure": "a calculated one from the Alexandria database"}, "values": {"plasma_frequency_eV": 1.07, "rms_fermi_velocity_1e5_m_per_s": 3.33, "resistivity_times_mean_free_path_1e-16_ohm_m2": 153, "lowest_plasma_frequency_eV": 0.73, "highest_plasma_frequency_eV": 1.45, "resistivity_times_mean_free_path_along_best_axis_1e-16_ohm_m2": 94.2, "resistivity_times_mean_free_path_along_worst_axis_1e-16_ohm_m2": 260}, "ground_state": {"method": "r²SCAN+rVV10", "program": "dft", "energy_above_hull_meV_per_atom": 0, "magnetic_order": "none"}, "notes_on_the_results": {"notes": ["The plasma frequency is 1.45 eV along b, 0.88 along a and 0.73 along c, with a root mean square of 1.07. On their own k-mesh, these sums have 0.13 states per eV and atom at the Fermi level.", "The resistivity times λ is 94.2 × 10⁻¹⁶ Ω m² along b, 193 along a and 260 along c, with a harmonic mean of 153.", "In this method it has few carriers, whose number rests on a slight overlap of the bands, so these figures are only rough."]}, "run_times": {"this_property": ["r²SCAN+rVV10 single point with band energies, 9 runs (12 atoms, 120 k-points): from 11 s (bands at 264 k-points) to 59 s (bands at 1,674 k-points) on 16 vCPUs, summing to 5.6 min.", "BoltzTraP2, band interpolation and Boltzmann transport, 5 runs (12 atoms, 6 bands): from 2 s (46 irreducible k-points) to 19 s (1,674 irreducible k-points) on 4 vCPUs (AMD EPYC), summing to 33 s.", "Together these used 92 vCPU-minutes."]}}